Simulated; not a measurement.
{"formula": "ZrV6Ga6", "space_group": "Immm", "property": "magnetic moments under pressure", "method": {"name": "r²SCAN, from cells of slightly less and more volume with the shape and atoms relaxed, at 0 K", "program": "dft", "known_error": "In our tests of r²SCAN on three strongly magnetic metals, the net moment's fall with pressure was within 12% of the measured one in two of them, but three times too small in YFe₂, and in 29 crystals whose d ln m/d ln V was 1 or more, another meta-GGA found no magnetic order in half, and typically differed by a factor of two in the rest."}, "notes": ["The remaining notes are on the crystal's structure and ground state.", "A non-collinear magnetic order, of which none was calculated, may be lower."], "caution": "The crystal's structure or ground state is in some doubt; see the notes after the results.", "structure": {"cell": {"a": 5.168, "b": 8.834, "c": 8.884}, "sites": [["Zr", "2a", 0, 0, 0], ["V", "4j", 0.5, 0, 0.2428], ["V", "8k", 0.25, 0.25, 0.25], ["Ga", "4g", 0, 0.3377, 0], ["Ga", "4h", 0, 0.3271, 0.5], ["Ga", "4i", 0, 0, 0.3148]], "relaxed_in": "r²SCAN", "starting_structure": "a calculated one from the Alexandria database"}, "values": {"log_moment_slope_with_log_volume": 4.34, "hydrostatic_bulk_modulus_GPa": 113}, "ground_state": {"method": "r²SCAN", "program": "dft", "energy_above_hull_meV_per_atom": 96, "magnetic_order": "ferrimagnetic", "kind_of_order_is_decided_in_this_method": false}, "notes_on_the_results": {"notes": ["With 2% less and more volume (steps of 0.02 in ln V), and the shape and atoms relaxed, in the same magnetic order, the pressure changes by +2.40 and −2.14 GPa, which is a bulk modulus of 113 GPa. Each 1% of volume changes a by 0.39%, b by 0.34% and c by 0.27%.", "The integral of the spin density's size, which is 0.54 μB per atom, changes by −8.16% when squeezed and by +9.22% when stretched, so d ln m/d ln V is 4.34. The net moment changes by −0.127 and +0.176 μB per formula unit.", "The remaining notes are on the crystal's structure and ground state.", "The magnetic order is undecided, since the lowest states are too close to rank with confidence. Only some starts reach its moments, and DFT often gives such a metal moments that the real one lacks, so this one's may not be real."]}, "run_times": {"this_property": ["r²SCAN relaxation in a fixed cell, 6 runs (13 atoms, 500 k-points, spin-polarised): from 47 s (3 steps) to 1.8 min (4 steps) on 16 vCPUs (Intel Xeon), summing to 6.6 min."]}}